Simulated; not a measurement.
{"formula": "Ag2GeTe3", "space_group": "Cc", "property": "surface energy and band edges", "of": {"face": "(0 1 0)", "termination": "AgTe, with Ag at 1.91 Å beneath it as cut"}, "method": {"name": "r²SCAN+rVV10 on a slab", "program": "dft"}, "notes": ["The cut breaks 11.1 Ag–Te (2.72 to 2.78 Å) bonds per nm², for the two new faces together.", "The slab is bare and stoichiometric. A learned potential (PET-OMat) chose its cut and starting positions, from which r²SCAN+rVV10 relaxed it, with its middle held.", "The values leave out spin–orbit coupling.", "The remaining notes are on the crystal's structure and ground state.", "r²SCAN+rVV10 puts Cu's and Ag's filled d levels too high, so such a compound's gap is typically 0.6 to 1.1 eV too narrow, and can close.", "With spin–orbit coupling a gap in r²SCAN+rVV10 is usually too narrow, so it needn't be nearer the real one than the gap without."], "caution": "Some of these results are doubtful; see the notes after them.", "structure": {"cell": {"a": 7.511, "b": 13.495, "c": 7.538, "beta": 106.66}, "sites": [["Ag", "4a", 0, 0.0948, 0], ["Ag", "4a", 0.048, 0.2653, 0.5526], ["Ge", "4a", 0.0453, 0.4183, 0.0455], ["Te", "4a", 0.4252, 0.2384, 0.6688], ["Te", "4a", 0.4015, 0.4154, 0.1215], ["Te", "4a", 0.3971, 0.073, 0.175]], "relaxed_in": "r²SCAN+rVV10", "starting_structure": "a calculated one from the Open Quantum Materials Database", "slab": {"atoms": 36, "thickness_A": 20.2, "surface_cell": {"a": 7.51, "b": 7.54, "gamma": 106.7}}}, "values": {"surface_energy_J_per_m2": null, "ionisation_energy_eV": null, "electron_affinity_eV": null}, "ground_state": {"method": "r²SCAN+rVV10", "program": "dft", "energy_above_hull_meV_per_atom": 13, "magnetic_order": "none"}, "notes_on_the_results": {"notes": ["More than 3.5 Å below the face, neighbouring atoms move 0.5 Å against each other as the slab relaxes, so it may no longer be a piece of this crystal. So its figures are unreliable, and none is given as a value.", "The remaining notes are on the crystal's structure and ground state.", "The crystal's relaxation moved far from the starting structure."], "on_the_method": {"known_error": "None applies, since it gives no value."}}, "run_times": {"this_property": ["The learned potential PET-OMat, first guess at the structure, which DFT may not use (12 atoms): 9 s on 4 vCPUs (AMD EPYC).", "The learned potential PET-OMat, screening and relaxations of candidate slabs, 4 runs (at most 128 atoms): from 81 s (1 face) to 5.7 min (14 faces) on 16 vCPUs (AMD EPYC), summing to 10 min.", "r²SCAN+rVV10 single point, 34 runs: from 15 s (24 atoms, 6 k-points, cell with vacuum) to 6.0 min (72 atoms, 28 k-points, cell with vacuum) on 16 vCPUs (AMD EPYC), summing to 57 min.", "r²SCAN+rVV10 single point, 2 runs (12 atoms, 80 k-points): 28 to 39 s each on 4 vCPUs (AMD EPYC).", "r²SCAN+rVV10 relaxation in a fixed cell, 12 runs (cell with vacuum): from 31 s (24 atoms, 9 k-points, 6 steps) to 11 min (72 atoms, 15 k-points, 12 steps) on 16 vCPUs (AMD EPYC), summing to 37 min.", "r²SCAN+rVV10 single point with band energies, 4 runs (cell with vacuum): from 84 s (36 atoms, 16 k-points, bands at 20 k-points) to 7.7 min (72 atoms, 35 k-points, bands at 17 k-points) on 16 vCPUs (AMD EPYC), summing to 12 min.", "r²SCAN+rVV10 single point with band energies, 2 runs (12 atoms, bands at 1 k-point): 21 s (36 k-points) and 27 s (4×4×4 k-mesh) on 4 vCPUs (AMD EPYC).", "HSE06 single point with band energies, 2 runs (12 atoms, 36 k-points): 72 s (bands at 5 k-points) and 81 s (bands at 4 k-points) on 16 vCPUs (AMD EPYC).", "HSE06 single point (12 atoms, 36 k-points): 2.7 min on 16 vCPUs (AMD EPYC).", "HSE06 single point, 3 runs (cell with vacuum): from 85 s (24 atoms, 6 k-points) to 15 min (48 atoms, 6 k-points) on 16 vCPUs, summing to 20 min.", "Together these used 38 vCPU-hours.", "These runs were for 8 cuts of its faces together."]}}